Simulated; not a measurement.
{"formula": "Ba3Ir2Si4", "space_group": "C2/m", "property": "Bader charges", "method": {"name": "r²SCAN, with Bader's analysis of the density", "program": "our DFT code", "known_error": "In our tests on over 100 crystals, our DFT code's and VASP's mean charges of an element differed by 0.01 e in the median, and by about 0.3 e at most, in perchlorates, where our DFT code's match a calculation with all the electrons."}, "notes": ["Sites are numbered by element in the order of the structure's list, and are given only where an element's atoms differ by 0.05 e or more.", "A Bader charge is not an oxidation state: in a salt it's usually smaller, and in an alloy it also counts how the atoms share the space.", "Our own script averages the atoms' charges, and gives any maximum of the density on a bond between two like atoms of a non-metal or metalloid to those atoms.", "Electrons between the atoms, as in an electride, count as an atom's unless the density has a maximum there.", "The values leave out spin–orbit coupling."], "values": {"mean_charges_e": {"Ba": 1.19, "Ir": -2.04, "Si": 0.13}, "charges_of_unlike_sites_e": {"Si1": -0.25, "Si2": 0.51}, "mean_basin_volumes_Å3": {"Ba": 28.2, "Ir": 29.9, "Si": 19.9}}, "structure": {"cell": {"a": 12.052, "b": 4.18, "c": 9.06, "beta": 101}, "sites": [["Ba", "2a", 0, 0, 0], ["Ba", "4i", 0.3916, 0, 0.6142], ["Ir", "4i", 0.301, 0, 0.1931], ["Si", "4i", 0.1267, 0, 0.6976], ["Si", "4i", 0.2802, 0, 0.925]], "relaxed_in": "r²SCAN", "starting_structure": "a calculated one from the Alexandria database"}, "ground_state": {"method": "r²SCAN", "program": "our DFT code", "energy_above_hull_meV_per_atom": 82, "magnetic_order": "none"}, "run_times": {"this_property": ["Our DFT code, r²SCAN single point with Bader charges (9 atoms, 400 k-points): 11 s on 16 vCPUs (AMD EPYC)."]}}